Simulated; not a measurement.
{"material": "Pm-3m PrMg(111) on P6₃/mmc Pm(0001)", "family": "joints between two conductors", "design": {"substrate": "Pm", "film": "PrMg", "fit": 1}, "method": "One abrupt interface between two stoichiometric slabs in vacuum, at 0 K, with the film strained to the substrate. Indices are on the axes of each space group's standard setting. Each crystal was relaxed beforehand in r²SCAN+rVV10 in VASP. The learned potential PET-MAD ranked its faces and endings, and with D3 chose the arrangement, and but for magnetic metals and some other magnets set the film's thinning and inner displacements and each slab's far face, which DFT holds as they are. r²SCAN+rVV10 in our DFT code (PAW, 480 eV, dipole correction) relaxed up to 6 Å on each side of the interface, and the same atoms of each slab alone, for up to three pairs of endings. The values are those of the pair with the highest work of separation less the cost of its two cuts, which is the potential's less what the bare slabs gain in DFT.", "check_against_measurements": {"summary": "The works were compared with published values for 30 pairs. The 6 pairs of solid elements, whose values rest on estimated surface energies, were 0.27 J/m² off (root mean square), but the 24 of a metal on a carbide, nitride or boride, mostly measured as liquid drops and then raised by 28% (the median by which the solid metals' calculated surface energies exceed their liquids' measured surface tensions), were 1.3 J/m² too high on average, and their differences hardly beat predicting none (1.15 against 1.26 J/m²). The work functions of 41 faces, nearly all of elements, were 0.31 eV off, and 0.11 eV too low on average. Works between other compounds, and the distance, are unchecked. About a fifth of the library was added after this comparison: most of its magnets, ordered alloys and semimetals, every crystal of over 24 atoms, and those with Pr, Nd or a noble gas.", "properties": {"work of separation": {"bar": "missed, with an error in a change of 1.18 J/m², against a bar of 0.45 and 1.44 for predicting no change", "least_change_taken_as_resolved": "1.45 J/m²"}, "contact potential": {"bar": "missed, with an error in a change of 0.41 eV, against a bar of 0.30 and 0.82 for predicting no change", "least_change_taken_as_resolved": "0.45 eV"}}}, "warnings": ["The 4f electrons of Pr and Pm are held in the core, as for a trivalent atom, by pslibrary's PAW files with an added f projector that was set by agreement with VASP.", "Nothing tests how far the two crystals would react in time, or whether this interface could be grown. Other faces, endings or oxygen contents can give very different values."], "substrate": {"formula": "Pm", "space_group": "P6_3/mmc", "lattice_lengths_A": [3.66, 3.66, 11.747], "face": "(0001)", "cells_in_the_ending": 1, "outer_planes_before_relaxing": "Pm, Pm at 2.9 Å", "bare_work_function_eV": 3.36}, "film": {"formula": "PrMg", "space_group": "Pm-3m", "lattice_lengths_A": [3.909, 3.909, 3.909], "face": "(111)", "cells_in_the_ending": 1, "outer_planes_before_relaxing": "Pr, Mg at 1.1 Å, Pr at 2.3 Å", "on_the_relaxed_bare_face": "each element's outermost atom lies at a depth of 0.0 Å for Pr and 1.1 Å for Mg", "note": "The lattice lengths are the unstrained crystal's, and the bare levels the strained film's.", "bare_work_function_eV": 2.49}, "fit": "4 cells of PrMg(111) on 9 of Pm(0001), with [1-10] along [11-20], in 104.4 Å² and 84 atoms; the film is strained by −0.7% and −0.7% in the plane and +0.4% along its normal", "values": {"work_of_separation_J_per_m2": 1.84, "shortest_distance_across_A": 3.09, "contact_potential_eV": -0.87}, "standard_errors": {"work_of_separation_J_per_m2": 0.04, "contact_potential_eV": 0.51, "shortest_distance_across_A": 0.01}, "definitions": {"work_of_separation_J_per_m2": "The energy to part the interface into two relaxed slabs, with the film still strained.", "shortest_distance_across_A": "The shortest distance between an atom of the substrate and one of the film.", "contact_potential_eV": "The film's work function less the substrate's, on the bare faces that join.", "standard_errors": "Rough allowances for tied endings, a field in a slab, charge in r²SCAN's bands or a semimetal's gap on the k-mesh. They aren't statistical, and leave out the method's own error."}, "search": ["the learned potential PET-MAD, with D3's dispersion, relaxed 32 placings of 2 pairs of endings, and has a work of separation of 1.72 J/m² for this one", "Pm ends, before relaxing and in one cell of its face, in Pm, Pm at 2.9 Å", "PrMg ends, before relaxing and in one cell of its face, in Pr, Mg at 1.1 Å, Pr at 2.3 Å", "the potential has no spin, and was given La in place of Pm and La in place of Pr"], "other_endings": ["in the same DFT with PrMg ending in Mg, Pr at 1.1 Å, Mg at 2.3 Å, which ranks 0.08 J/m² behind: contact potential +0.15 eV and work of separation 1.75 J/m², with a bare work function of 3.51 eV for PrMg and Mg–Pm nearest across (its joined cell's furthest atom, of Pm, moved 0.73 Å)", "another pair of endings ties with the first, in this ranking or in the potential's alone, so its values could have come first"], "bonding": "shortest distance across 3.09 Å (Pr–Pm, the film's atom first); contacts within 1.17 times their covalent radii and 0.7 Å of both atoms' shortest: Pr–Pm 10.5 per nm² at 3.09–3.83 Å, Mg–Pm 6.7 per nm² at 3.32–3.80 Å", "structure": {"cell_A": [[10.981, 0.0, 0.0], [-5.491, 9.51, 0.0], [0.0, 0.0, 38.4]], "symbols": "Pm Pm Pm Pm Pm Pm Pm Pm Pm Pm Pm Pm Pm Pm Pm Pm Pm Pm Pm Pm Pm Pm Pm Pm Pm Pm Pm Pm Pm Pm Pm Pm Pm Pm Pm Pm Mg Pr Mg Pr Mg Pr Mg Pr Mg Pr Mg Pr Mg Pr Mg Pr Mg Pr Mg Pr Mg Pr Mg Pr Mg Pr Mg Pr Mg Pr Mg Pr Mg Pr Mg Pr Mg Pr Mg Pr Mg Pr Mg Pr Mg Pr Mg Pr", "substrate_atoms": 36, "positions_from_the_learned_potential_A": [[0.02, 2.11, 7.58], [-5.47, 9.5, 10.44], [2.19, 1.39, 13.45], [-0.02, 0.11, 15.27], [-1.82, 5.28, 7.58], [-1.81, 3.16, 10.44], [-0.15, 4.11, 13.68], [8.75, 2.79, 16.45], [-3.65, 8.45, 7.58], [-3.64, 6.33, 10.44], [-1.93, 7.7, 13.57], [7.21, 6.45, 16.22], [3.68, 2.11, 7.58], [-1.81, 9.5, 10.44], [5.58, 0.84, 14.09], [-2.1, 9.23, 17.02], [1.85, 5.28, 7.58], [1.85, 3.16, 10.44], [3.43, 4.36, 13.84], [1.39, 3.25, 16.83], [0.02, 8.45, 7.58], [0.02, 6.33, 10.44], [2.01, 7.62, 13.5], [0.11, 6.45, 16.15], [7.34, 2.11, 7.58], [1.85, 9.5, 10.44], [8.9, 1.33, 13.14], [2.16, 9.14, 16.99], [5.51, 5.28, 7.58], [5.51, 3.16, 10.44], [7.08, 4.31, 13.64], [5.38, 3.27, 17.04], [3.68, 8.45, 7.58], [3.68, 6.33, 10.44], [5.53, 7.29, 13.0], [3.94, 6.57, 16.32], [0.16, 3.64, 30.82], [8.4, 2.06, 29.89], [-2.59, 5.23, 28.96], [0.16, 3.65, 27.64], [8.4, 2.07, 26.51], [-2.59, 5.24, 25.37], [0.16, 3.66, 24.23], [8.41, 2.06, 23.11], [-2.59, 5.2, 22.03], [0.12, 3.81, 20.64], [8.41, 1.98, 19.74], [-2.28, 5.1, 18.71], [5.65, 3.64, 30.82], [2.9, 2.06, 29.89], [2.9, 5.23, 28.96], [5.65, 3.65, 27.64], [2.9, 2.07, 26.51], [2.9, 5.24, 25.37], [5.65, 3.66, 24.23], [2.92, 2.03, 23.11], [2.87, 5.16, 22.1], [5.66, 3.68, 20.89], [2.79, 2.05, 19.74], [2.82, 5.2, 18.83], [-2.58, 8.4, 30.82], [5.65, 6.81, 29.89], [0.16, 0.47, 28.96], [-2.59, 8.41, 27.64], [5.65, 6.82, 26.51], [0.16, 0.49, 25.37], [-2.59, 8.41, 24.23], [5.64, 6.88, 22.92], [0.18, 0.65, 21.9], [-2.68, 8.33, 20.77], [5.76, 6.61, 19.31], [0.07, 0.3, 18.51], [2.91, 8.4, 30.82], [0.16, 6.81, 29.89], [5.65, 0.47, 28.96], [2.9, 8.41, 27.64], [0.16, 6.82, 26.51], [5.65, 0.49, 25.37], [2.9, 8.41, 24.23], [0.15, 6.83, 23.01], [5.7, 0.44, 22.0], [3.08, 8.3, 20.78], [0.2, 7.15, 19.49], [5.58, 0.8, 18.81]], "relaxed_positions_A": [[0.02, 2.11, 7.58], [-5.47, 9.5, 10.44], [1.94, 1.09, 13.31], [0.01, -0.06, 15.66], [-1.82, 5.28, 7.58], [-1.81, 3.16, 10.44], [-0.02, 4.15, 13.45], [9.13, 2.91, 16.34], [-3.65, 8.45, 7.58], [-3.64, 6.33, 10.44], [-1.85, 7.44, 13.46], [7.17, 6.41, 16.16], [3.68, 2.11, 7.58], [-1.81, 9.5, 10.44], [5.52, 1.04, 13.85], [-2.06, 9.31, 16.62], [1.85, 5.28, 7.58], [1.85, 3.16, 10.44], [3.66, 4.2, 13.54], [1.75, 3.03, 16.44], [0.02, 8.45, 7.58], [0.02, 6.33, 10.44], [1.84, 7.42, 13.4], [0.08, 6.35, 16.32], [7.34, 2.11, 7.58], [1.85, 9.5, 10.44], [9.04, 1.05, 13.28], [2.08, 9.32, 16.6], [5.51, 5.28, 7.58], [5.51, 3.16, 10.44], [7.31, 4.18, 13.49], [5.53, 3.34, 16.75], [3.68, 8.45, 7.58], [3.68, 6.33, 10.44], [5.51, 7.28, 13.17], [3.78, 6.51, 16.12], [0.16, 3.71, 30.7], [8.4, 2.12, 29.78], [-2.59, 5.29, 28.85], [0.16, 3.71, 27.53], [8.4, 2.13, 26.39], [-2.58, 5.3, 25.25], [0.16, 3.72, 24.12], [8.39, 2.12, 22.96], [-2.56, 5.28, 21.99], [0.15, 3.76, 20.62], [8.33, 2.08, 19.55], [-2.39, 5.23, 18.76], [5.66, 3.71, 30.7], [2.91, 2.12, 29.78], [2.91, 5.29, 28.85], [5.65, 3.71, 27.53], [2.91, 2.13, 26.39], [2.91, 5.3, 25.25], [5.65, 3.72, 24.12], [2.92, 2.12, 22.95], [2.86, 5.29, 22.0], [5.65, 3.77, 20.79], [2.86, 2.07, 19.59], [2.86, 5.16, 18.81], [-2.58, 8.46, 30.7], [5.65, 6.88, 29.78], [0.16, 0.54, 28.85], [-2.59, 8.47, 27.53], [5.65, 6.89, 26.39], [0.16, 0.55, 25.25], [-2.58, 8.47, 24.12], [5.65, 6.9, 22.89], [0.17, 0.62, 21.97], [-2.65, 8.41, 20.67], [5.68, 6.74, 19.18], [0.14, 0.47, 18.7], [2.91, 8.46, 30.7], [0.16, 6.88, 29.78], [5.65, 0.54, 28.85], [2.9, 8.47, 27.53], [0.16, 6.89, 26.39], [5.65, 0.55, 25.25], [2.91, 8.47, 24.12], [0.16, 6.9, 22.98], [5.68, 0.5, 21.93], [3.02, 8.43, 20.64], [0.22, 7.07, 19.56], [5.55, 0.73, 18.8]], "largest_force_eV_per_A": 0.072}, "run_times": ["structure search with the learned potential PET-MAD and D3 (84 atoms): 153 s on 16 vCPUs (AMD EPYC).", "r²SCAN+rVV10 relaxation of a slab in our DFT code, 4 runs (48 to 84 atoms): 51 to 958 s each on 16 vCPUs (AMD EPYC, Intel Xeon).", "r²SCAN+rVV10 single point of a slab in our DFT code, 4 runs (48 to 84 atoms): 47 to 318 s each on 16 vCPUs (AMD EPYC).", "r²SCAN+rVV10 relaxation of a slab in our DFT code (36 atoms): 148 s on 16 vCPUs (AMD EPYC).", "r²SCAN+rVV10 single point of a slab in our DFT code (36 atoms): 184 s on 16 vCPUs (Intel Xeon)."]}